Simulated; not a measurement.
{"formula": "Zr2Ir2BiAs", "space_group": "Pm", "property": "Bader charges", "method": {"name": "r²SCAN, with Bader's analysis of the density", "program": "our DFT code", "known_error": "In our tests on over 100 crystals, our DFT code's and VASP's mean charges of an element differed by 0.01 e in the median, and by about 0.3 e at most, in perchlorates, where our DFT code's match a calculation with all the electrons."}, "notes": ["Sites are numbered by element in the order of the structure's list, and are given only where an element's atoms differ by 0.05 e or more.", "A Bader charge is not an oxidation state: in a salt it's usually smaller, and in an alloy it also counts how the atoms share the space.", "Our own script averages the atoms' charges, and gives any maximum of the density on a bond between two like atoms of a non-metal or metalloid to those atoms.", "The values leave out spin–orbit coupling.", "The remaining notes are on the crystal's structure and ground state.", "The ground state's band edges weren't searched for again with spin–orbit coupling, so its gap with that may be too wide. The ground state's two gaps alone don't show whether spin–orbit coupling has inverted the bands.", "Without spin–orbit coupling, the gap in r²SCAN of a compound of Pb, Bi or Po can be far wider than the real one, as it is in PbTe and Bi₂Te₃.", "With spin–orbit coupling a gap in r²SCAN is usually too narrow, unless the bands are inverted, so it needn't be nearer the real one than the gap without."], "structure": {"cell": {"a": 10.89, "b": 4.443, "c": 10.911, "beta": 109.5}, "sites": [["Zr", "1a", 0, 0, 0], ["Zr", "1a", 0.2417, 0, 0.7544], ["Zr", "1a", 0.4909, 0, 0.5081], ["Zr", "1a", 0.7497, 0, 0.27], ["Zr", "1b", 0.1206, 0.5, 0.3921], ["Zr", "1b", 0.3748, 0.5, 0.1343], ["Zr", "1b", 0.6141, 0.5, 0.8768], ["Zr", "1b", 0.874, 0.5, 0.6327], ["Ir", "1a", 0.0007, 0, 0.7543], ["Ir", "1a", 0.2411, 0, 0.5134], ["Ir", "1a", 0.5049, 0, 0.2678], ["Ir", "1a", 0.745, 0, 0.0067], ["Ir", "1b", 0.1237, 0.5, 0.1218], ["Ir", "1b", 0.3623, 0.5, 0.875], ["Ir", "1b", 0.6102, 0.5, 0.6245], ["Ir", "1b", 0.8739, 0.5, 0.3943], ["Bi", "1a", 0.2449, 0, 0.2586], ["Bi", "1a", 0.4953, 0, 0.009], ["Bi", "1a", 0.7444, 0, 0.7546], ["Bi", "1b", 0.8728, 0.5, 0.1345], ["As", "1a", 0.9963, 0, 0.5113], ["As", "1b", 0.1228, 0.5, 0.8803], ["As", "1b", 0.3676, 0.5, 0.6331], ["As", "1b", 0.6207, 0.5, 0.3873]], "relaxed_in": "r²SCAN", "starting_structure": "a calculated one from the Open Quantum Materials Database"}, "values": {"mean_charges_e": {"Zr": 1.71, "Ir": -1.48, "Bi": -0.04, "As": -0.41}, "charges_of_unlike_sites_e": {"Zr1": 1.7, "Zr2": 1.74, "Zr3": 1.72, "Zr4": 1.72, "Zr5": 1.71, "Zr6": 1.69, "Zr7": 1.68, "Zr8": 1.72, "Ir1": -1.41, "Ir2": -1.4, "Ir3": -1.48, "Ir4": -1.65, "Ir5": -1.55, "Ir6": -1.47, "Ir7": -1.47, "Ir8": -1.42}, "mean_basin_volumes_Å3": {"Zr": 14.5, "Ir": 24.4, "Bi": 25.4, "As": 21.4}}, "ground_state": {"method": "r²SCAN", "program": "our DFT code", "energy_above_hull_meV_per_atom": 30, "magnetic_order": "none"}, "run_times": {"this_property": ["Our DFT code, r²SCAN single point with Bader charges (24 atoms, 84 k-points): 52 s on 16 vCPUs (AMD EPYC)."]}}